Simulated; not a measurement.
{"formula": "Mg2Co3Ge", "space_group": "P6_3/mmc", "property": "magnetic ground state among collinear orders", "method": {"name": "r²SCAN", "program": "dft", "known_error": "On metals of V to Ni other than oxides and halides in our tests, it told rightly whether a magnet has a net moment or is an antiferromagnet in 82 of 96, made strong magnets' net moments 14% too large on average, and gave moments to 13 of 22 that have no magnetic order. Its competing phases and elements may have used any of our builds. Put on one zero, their energies agreed within 0.13 meV per atom in nine of ten, but about one magnetic run in fifty ended in another state."}, "notes": ["The moments are spins alone, and a site's is that within a sphere whose radius is about 0.4 of its atom's shortest bond.", "r²SCAN puts the magnetic metals Cr, Fe and Co too low in energy beside many of their compounds, so one that has been made can seem unstable, most of all where that element is among its competing phases.", "Plain r²SCAN's moments in the antiferromagnetic metals that we tested were about right where the measured ones are large, but 1 to 2 μB too high where those are about 2 μB or less. Plain r²SCAN also gives moments, small or large, to many metals that have no magnetic order."], "caution": "Some of these results are doubtful; see the notes after them.", "values": {"magnetic_order": "antiferromagnetic", "kind_of_order_is_decided_in_this_method": true, "net_moment_μB_per_formula_unit": 0.0, "site_moments_μB": {"Co": [1.72, -1.72]}, "list_of_orders": [{"order": "the ground state's order (spins opposed in none of the Co–Co pairs at 2.37 Å, none at 2.55 Å, all at 4.22 Å and none at 4.26 Å)", "energy_meV_per_magnetic_atom": -6.1}, {"order": "parallel spins", "energy_meV_per_magnetic_atom": 0}, {"order": "spins opposed in none of the Co–Co pairs at 2.37 Å, none at 2.55 Å, half at 4.22 Å and none at 4.26 Å", "energy_meV_per_magnetic_atom": 9.1}, {"order": "spins opposed in none of the Co–Co pairs at 2.37 Å, 2/3 at 2.55 Å, 2/3 at 4.22 Å and 2/3 at 4.26 Å", "energy_meV_per_magnetic_atom": 23}]}, "structure": {"cell": {"a": 4.912, "c": 7.908}, "sites": [["Mg", "4f", "1/3", "2/3", 0.0659], ["Co", "6h", 0.8268, 0.6536, 0.25], ["Ge", "2a", 0, 0, 0]], "relaxed_in": "r²SCAN", "starting_structure": "a calculated one from the Alexandria database"}, "ground_state": {"method": "r²SCAN", "program": "dft", "energy_above_hull_meV_per_atom": 40}, "notes_on_the_results": {"notes": ["By their coarse meshes of k-points, the list's energies can be several meV off.", "Spins are parallel out to 2.55 Å, and opposed in all of the Co–Co pairs at 4.22 Å and in none at 4.26 Å. The spins form alternating (001) layers, 4.0 Å apart.", "This is the lowest state found from 16 collinear starts. The list's distances and energies, per Co, are from rougher runs with fewer k-points, on the structure relaxed from parallel spins. With the two compared states relaxed and with the full k-points, this state lies 10.0 meV per Co below parallel spins. The list leaves out further states, from +45 up."]}}